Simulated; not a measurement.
{"formula": "Rb3Mo2Cl9", "space_group": "P6_3/mmc", "property": "Bader charges", "method": {"name": "r²SCAN+U+rVV10 (U = 2.7 eV on Mo), with Bader's analysis of the density", "program": "our DFT code", "known_error": "In our tests on over 100 crystals, our DFT code's and VASP's mean charges of an element differed by 0.01 e in the median, and by about 0.3 e at most, in perchlorates, where our DFT code's match a calculation with all the electrons."}, "notes": ["A Bader charge is not an oxidation state: in a salt it's usually smaller, and in an alloy it also counts how the atoms share the space.", "Our own script averages the atoms' charges, and gives any maximum of the density on a bond between two like atoms of a non-metal or metalloid to those atoms.", "The remaining notes are on the crystal's structure and ground state.", "r²SCAN+U+rVV10 can choose the wrong magnetic order, or give one to a crystal that really has none."], "caution": "The crystal's structure or ground state is in some doubt; see the notes after the results.", "values": {"mean_charges_e": {"Rb": 0.88, "Mo": 1.7, "Cl": -0.67}, "mean_basin_volumes_Å3": {"Rb": 27.8, "Mo": 13.7, "Cl": 30.0}}, "structure": {"cell": {"a": 7.033, "c": 17.808}, "sites": [["Rb", "2b", 0, 0, 0.25], ["Rb", "4f", "1/3", "2/3", 0.0692], ["Mo", "4f", "1/3", "2/3", 0.6617], ["Cl", "6h", 0.5024, 1.0048, 0.25], ["Cl", "12k", 0.1689, 0.3378, 0.5875]], "relaxed_in": "r²SCAN+U+rVV10 (U = 2.7 eV on Mo)", "starting_structure": "a measured one from the Crystallography Open Database"}, "ground_state": {"method": "r²SCAN+U+rVV10", "program": "our DFT code", "energy_above_hull_meV_per_atom": 0, "magnetic_order": "antiferromagnetic"}, "notes_on_the_results": {"notes": ["The remaining notes are on the crystal's structure and ground state.", "The gap in r²SCAN+U+rVV10 may be too narrow, but a U on Mo or W can also open a gap in a crystal that is really a metal.", "A U works against bonds between atoms of Mo or W, and favours moments in their place: in our tests with r²SCAN, it removed the pairs of MoO₂'s measured structure, and took the real La₂Mo₂O₇ from 9 to 67 meV per atom above the hull. Here such atoms have moments and lie near enough to bond, so those moments, the structure and any gap may be false, and the crystal may seem more stable than it is."]}, "run_times": {"this_property": ["Our DFT code, r²SCAN+U+rVV10 single point with Bader charges (56 atoms, 36 k-points, spin-polarised): 2.5 min on 16 vCPUs (AMD EPYC)."]}}